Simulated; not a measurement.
{"formula": "Ag5NpO5", "space_group": "C2/m", "property": "relaxed structure and formation energy", "method": {"name": "r²SCAN", "program": "dft", "known_error": "On compounds of Pa to Cm in our tests, with or without rVV10, it missed over 50 measured formation enthalpies by 0.07 to 0.08 eV per atom and 147 volumes by 2.2% on average."}, "notes": ["A learned potential took the relaxation's first steps, and DFT finished it. No distortion of lower symmetry was looked for, except any that an order of spins or orbitals brings, so the crystal may be unstable against one.", "The values with spin–orbit coupling rest on a further run, with no atom moved. All the others leave it out. With Pa to Cm we haven't tested the coupling's effect on the formation energy against measurement, and it can differ much between functionals and between programs.", "The hull is built from a list of measured and predicted phases of these elements, in the same method. Most of those were relaxed by a learned potential and then loosely by DFT, which in a few left the potential's cell as it was.", "In our tests the cohesive energies of 22 transition metals missed by 0.4 eV per atom on average, and a compound carries its elements' errors in proportion.", "In our tests the cohesive energies of Th to Cm missed by up to 1 eV per atom.", "A label such as Ag1 counts that element's sites, in the structure's order.", "The formation energy is relative to fcc Ag, α-Np and O₂ molecules.", "Our list of phases has no other structure of this formula, so none was compared.", "Neptunium has no stable isotope, so this crystal is radioactive.", "r²SCAN puts Cu's and Ag's filled d levels too high, so such a compound's gap is typically 0.8 to 1.5 eV too narrow, and can close."], "caution": "Some of these results are doubtful; see the notes after them.", "values": {"formation_energy_eV_per_atom": -1.113, "energy_above_hull_meV_per_atom": 78, "cohesive_energy_eV_per_atom": 4.1, "band_gap_eV": 0.0, "states_at_fermi_level_per_eV_per_atom": 0.012, "unenhanced_sommerfeld_coefficient_mJ_per_K2_per_mol_of_atoms": 0.03, "density_g_per_cm3": 8.97, "volume_Å3_per_atom": 14.41, "magnetic_order": "none", "formation_energy_with_spin_orbit_eV_per_atom": -1.143, "band_gap_with_spin_orbit_eV": 0.0, "states_at_fermi_level_with_spin_orbit_per_eV_per_atom": 0.015, "dimensions_of_bonding": 3, "is_polar": false, "nearest_neighbours_Å": {"Np–O": 1.94, "Ag–O": 2.33}, "neighbours": {"Ag1": "4 O (2 at 2.77 and 2 at 2.88 Å) and 10 Ag (4 at 2.81, 4 at 3.03 and 2 at 3.10 Å)", "Ag2": "3 O (2 at 2.47 and 1 at 2.54 Å) and 9 Ag at 2.76 to 3.14 Å", "Ag3": "4 O (1 at 2.33, 2 at 2.44 and 1 at 2.67 Å) and 6 Ag at 2.76 to 3.03 Å", "Np": "6 O (2 at 1.94, 2 at 1.98 and 2 at 2.16 Å) [NpO₆ octahedron, uneven bonds]", "O1": "2 Np at 2.16 Å (180° apart) and 2 Ag at 2.67 Å", "O2": "1 Np at 1.94 Å and 4 Ag (2 at 2.44, 1 at 2.54 and 1 at 2.88 Å)", "O3": "1 Np at 1.98 Å and 4 Ag (1 at 2.33, 2 at 2.47 and 1 at 2.77 Å)"}, "shortest_distances_of_other_pairs_Å": {"Ag–Np": 3.43}, "lowest_mixture_of_other_formulas": [{"formula": "Ag2NpO4", "space_group": "C2/m", "share_of_atoms": 0.636, "formation_energy_eV_per_atom": -1.798, "structure_is_from": "Alexandria"}, {"formula": "Ag3O", "space_group": "P-31m", "share_of_atoms": 0.364, "formation_energy_eV_per_atom": -0.128, "structure_is_from": "the Materials Project"}], "energy_above_that_mixture_meV_per_atom": 78}, "structure": {"cell": {"a": 9.586, "b": 4.317, "c": 7.738, "beta": 98.05}, "sites": [["Ag", "2a", 0, 0, 0], ["Ag", "4i", 0.3206, 0, 0.132], ["Ag", "4i", 0.3853, 0, 0.795], ["Np", "2c", 0, 0, 0.5], ["O", "2d", 0, 0.5, 0.5], ["O", "4i", 0.1465, 0, 0.3515], ["O", "4i", 0.1421, 0, 0.7122]], "relaxed_in": "r²SCAN", "before_relaxation": {"source": "a calculated one from the Alexandria database", "space_group": "C2/m", "cell": {"a": 10.15, "b": 4.219, "c": 8.143, "beta": 102.81}, "sites": [["Ag", "2a", 0, 0, 0], ["Ag", "4i", 0.3325, 0, 0.1218], ["Ag", "4i", 0.3757, 0, 0.7902], ["Np", "2c", 0, 0, 0.5], ["O", "2d", 0, 0.5, 0.5], ["O", "4i", 0.1353, 0, 0.3671], ["O", "4i", 0.1441, 0, 0.72]]}}, "notes_on_the_results": {"notes": ["The states at the Fermi level are averaged over about 0.1 eV. The mesh of k-points doesn't resolve so few, so they and the Sommerfeld coefficient are only rough.", "Through its 4 O, Ag1 shares edges with 2 Np, and corners with 12 Ag (Ag–O–Ag 63 to 111°). Through its 3 O, Ag2 shares edges with 2 Ag, and corners with 5 Ag (Ag–O–Ag 69 to 121°) and 3 Np. Through its 4 O, Ag3 shares edges with 2 Ag and 2 Np, and corners with 6 Ag (Ag–O–Ag 63 to 180°) and 1 Np. Through its 6 O, Np shares edges with 6 Ag, and corners with 8 Ag and 2 Np (Np–O–Np 180°).", "No lower state came from starting with parallel or opposed spins.", "It has no gap, as the valence and conduction bands overlap, by at least 0.03 eV. r²SCAN puts the filled 5f levels of neptunium too high and the empty ones too low, which can close a gap.", "With spin–orbit coupling it has no gap, as the valence and conduction bands overlap by at least 0.02 eV. Without it there is none, as they overlap by at least 0.03 eV. The two overlaps come from different k-points, so a change in them needn't all be the coupling's."]}, "run_times": {"relaxation_and_ground_state": ["The learned potential PET-OMat, first guess at the structure, which DFT may not use (11 atoms): 6 s on 4 vCPUs (AMD EPYC).", "r²SCAN single point, 11 runs (11 atoms): from 21 s (128 k-points, light settings) to 2.1 min (120 k-points, spin-polarised, light settings) on 4 vCPUs (Intel Xeon), summing to 12 min.", "r²SCAN single point, 13 runs: from 14 s (22 atoms, 60 k-points, spin-polarised, light settings) to 2.2 min (22 atoms, 64 k-points, spin-polarised, light settings) on 16 vCPUs, summing to 11 min.", "r²SCAN relaxation, 3 runs (11 atoms): from 22 s (120 k-points, 4 steps) to 88 s (120 k-points, 17 steps) on 16 vCPUs (Intel Xeon), summing to 2.7 min.", "r²SCAN single point with band energies, 3 runs (11 atoms, 144 k-points): from 17 s (bands at 231 k-points) to 72 s (bands at 718 k-points) on 16 vCPUs (Intel Xeon), summing to 2.3 min.", "r²SCAN single point with band energies, 2 runs (11 atoms, 144 k-points): 28 s (bands at 15 k-points) and 33 s (bands at 28 k-points) on 4 vCPUs (Intel Xeon).", "r²SCAN single point with density of states (11 atoms, 147 k-points, 1,176-point k-mesh for the density of states): 27 s on 16 vCPUs (Intel Xeon).", "r²SCAN+SOC single point with density of states (11 atoms, 147 k-points, 1,176-point k-mesh for the density of states): 96 s on 16 vCPUs (AMD EPYC).", "r²SCAN+SOC single point with band energies (11 atoms, 147 k-points, bands at 11 k-points): 25 s on 16 vCPUs (AMD EPYC).", "Together these used 5.9 vCPU-hours."]}}